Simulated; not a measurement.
{"formula": "EuO", "space_group": "Fm-3m", "property": "sound speeds, the Debye temperature, and rough estimates of the thermal conductivity", "method": {"name": "Christoffel's equation for sound, starting from the crystal as relaxed in LAK", "program": "VASP 6.6.1", "run_in": "LAK", "by_quantity": ["Debye temperature, longitudinal speed of sound, transverse speed of sound: LAK, from the elastic constants"], "in_general": "The elastic constants, from strained cells in the ground state's own method, give the speeds and the Debye temperature. Cahill's model gives the conductivity of a glass, and Slack's formula a rough one for the crystal, with no scattering calculated and the anharmonicity guessed from Poisson's ratio. In our test on 51 measured crystals, with r²SCAN's elastic constants, Slack's was typically off by a factor of 2.6, either way. The ground state's own program gives the stresses. Our own scripts fit the elastic constants to them, and apply the published formulas.", "caveats": ["The ground state's runs didn't search the filling of the open d or f shell, so a state of lower energy, perhaps with a gap, may have been missed."]}, "values": {"longitudinal_sound_speed_of_a_polycrystal_in_km/s": 4.86, "shear_sound_speed_of_a_polycrystal_in_km/s": 2.74, "Debye_mean_of_the_sound_speeds_in_km/s": 3.04, "highest_sound_speed_in_any_direction_in_km/s": 5.08, "lowest_sound_speed_in_any_direction_in_km/s": 2.56, "acoustic_impedance_of_a_polycrystal_in_MRayl": 40.3, "Debye_temperature_from_the_elastic_constants_in_K": 353, "least_lattice_thermal_conductivity_at_300_K_by_Cahill's_model_in_W/(m_K)": 0.8, "lattice_thermal_conductivity_at_300_K_by_Slack's_formula_in_W/(m_K)": null}, "structure": {"cell": {"a": 5.123}, "sites": [["Eu", "4a", 0, 0, 0], ["O", "4b", 0.5, 0.5, 0.5]], "relaxed_in": "LAK", "starting_structure": "a measured one from the Crystallography Open Database"}, "notes_on_the_results": {"notes": ["Sound, from the elastic constants by VASP's LAK: in a polycrystal 4.86 km/s lengthwise and 2.74 in shear, from a bulk modulus of 113 GPa, a shear modulus of 62.1 GPa and a density of 8.30 g/cm³. Its acoustic impedance is 40.3 MRayl.", "The three waves' speeds in km/s are 5.08, 2.56 and 2.56 along a. Over all directions they range from 2.56 to 5.08.", "Debye temperature: 353 K, from a mean speed of 3.04 km/s, which is over the single crystal's directions and weights the slowest waves most.", "Cahill's model gives 0.80 W/(m K) at 300 K for the conductivity that its lattice would have as a glass, which is roughly the least that it could have.", "In LAK it is a metal, whose electrons carry and scatter heat, so Slack's estimate is left out."]}, "run_times": {"this_calculation": ["The learned potential PET-OMat, finite-difference Hessian to precondition DFT's relaxation, 3 runs (2 atoms): 1 s each on 4 vCPUs (Intel Xeon), summing to 3 s.", "VASP, LAK relaxation in a fixed cell for the elastic constants, 2 runs (2 atoms, 23×23×23 k-mesh, spin-polarised, 1 step): 23 to 38 min each on 32 vCPUs (Intel Xeon).", "VASP, LAK relaxation in a fixed cell for the elastic constants (2 atoms, 23×23×23 k-mesh, spin-polarised, 1 step): 7.3 min on 16 vCPUs (AMD EPYC).", "Together these used 34 vCPU-hours."]}}